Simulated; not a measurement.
{"formula": "Cs2Sb", "space_group": "Pnma", "property": "relaxed structure and ground state", "method": {"name": "revPBE+D3", "program": "dft", "in_general": "The crystal is relaxed with density functional theory in a plane-wave PAW code, using revPBE+D3, with spin. That is revPBE, a GGA functional, with the D3(BJ) correction for dispersion forces. DFT starts from a learned potential's guess (PET-MAD or PET-OMat) where that lies near the starting structure, and from the starting structure too where the guess goes far. A few collinear magnetic orders are tried wherever a moment survives, and the relaxation keeps the starting symmetry unless such an order lowers it. All this is at 0 K, for perfectly ordered crystals, without zero-point energy, spin–orbit coupling or a Hubbard U."}, "values": {"volume_Å3_per_atom": 48.22, "density_g_per_cm3": 4.45, "formation_energy_eV_per_atom": -0.365, "band_gap_eV": 0.42, "least_direct_gap_eV": 0.54, "magnetic_order": "none"}, "structure": {"cell": {"a": 16.09, "b": 6.38, "c": 11.275}, "sites": [["Cs", "4c", 0.0023, 0.25, 0.1726], ["Cs", "4c", 0.1974, 0.25, 0.9097], ["Cs", "4c", 0.2516, 0.25, 0.2427], ["Cs", "4c", 0.4393, 0.25, 0.9184], ["Sb", "4c", 0.1672, 0.25, 0.5681], ["Sb", "4c", 0.3496, 0.25, 0.5956]], "relaxed_in": "revPBE+D3", "starting_structure": "a measured one from the Crystallography Open Database", "before_relaxation": {"space_group": "Pnma", "cell": {"a": 15.985, "b": 6.319, "c": 10.995}, "sites": [["Cs", "4c", 0.0065, 0.25, 0.1743], ["Cs", "4c", 0.2044, 0.25, 0.9059], ["Cs", "4c", 0.2561, 0.25, 0.2398], ["Cs", "4c", 0.4393, 0.25, 0.9136], ["Sb", "4c", 0.1618, 0.25, 0.5629], ["Sb", "4c", 0.3436, 0.25, 0.5916]]}}, "measured": ["Measured at an unlisted temperature: a = 15.985 Å, b = 6.319 Å and c = 10.995 Å (Hirschle and Röhr, Zeitschrift für anorganische und allgemeine Chemie 626, 1992, 2000; COD 1526333). The relaxed volume is 4.2% larger. In the measured cell, the relaxed fractional coordinates put every atom within 0.12 Å of its measured place."], "notes_on_the_results": {"notes": ["Relaxed Cs₂Sb: space group Pnma, 24 atoms in the primitive cell, 48.22 Å³ per atom, 4.45 g/cm³", "Neighbours: Cs1 has 3 Sb (1 at 3.90 and 2 at 4.08 Å) and 8 Cs at 4.09 to 4.72 Å. Cs2 has 7 Cs at 3.79 to 4.62 Å and 6 Sb at 3.88 to 4.31 Å. Cs3 has 8 Cs (5 at 3.79 to 4.15 and 3 at 4.74 to 4.85 Å) and 6 Sb at 3.91 to 4.28 Å. Cs4 has 4 Sb (1 at 3.67, 1 at 3.92 and 2 at 4.00 Å) and 9 Cs at 3.89 to 4.85 Å. Sb1 has 1 Sb at 2.95 Å and 9 Cs at 3.67 to 4.26 Å. Sb2 has 1 Sb at 2.95 Å and 10 Cs at 3.89 to 4.31 Å.", "DFT ends in this structure both from the starting structure and from a learned potential's guess.", "Formation energy: −0.365 eV per atom, from bcc Cs (space group Im-3m) and rhombohedral Sb (space group R-3m).", "Magnetism: no moments survive from a start with parallel spins.", "Band gap (revPBE+D3): 0.42 eV, indirect, from a point near k = (0.36, 0.34, 0) to Γ. The least direct gap is 0.54 eV, at Γ. Here k is in the reciprocal axes of the conventional cell."]}, "run_times": {"this_calculation": ["revPBE+D3 single point, 2 runs (24 atoms, spin-polarised): 37 s (12 k-points) and 39 s (8 k-points) on 4 vCPUs (AMD EPYC).", "revPBE+D3 relaxation, 3 runs (24 atoms): from 12 s (36 k-points, 2 steps) to 35 s (24 k-points, 7 steps) on 16 vCPUs (AMD EPYC), summing to 69 s.", "revPBE+D3 single point with band energies, 3 runs (24 atoms, 24 k-points): from 20 s (bands at 20 k-points) to 29 s (bands at 55 k-points) on 16 vCPUs (AMD EPYC), summing to 71 s.", "s-dftd3, D3 dispersion energies at several volumes (24 atoms): 1 s on 4 vCPUs (AMD EPYC).", "Together these used 42 vCPU-minutes."]}}